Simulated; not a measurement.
{"formula": "Tl2SnSeS", "space_group": "P2_1/m", "property": "relaxed structure and formation energy", "method": {"name": "r²SCAN+rVV10", "program": "our DFT code"}, "notes": ["A learned potential took the relaxation's first steps, and DFT finished it. No distortion of lower symmetry was looked for, except any that an order of spins or orbitals brings, so the crystal may be unstable against one.", "The values with spin–orbit coupling rest on a further run, with no atom moved. All the others leave it out. In our tests on six compounds, our DFT code and VASP differed by 0.01 eV per atom on average in the coupling's effect on the formation energy.", "The hull is built from a list of measured and predicted phases of these elements, in the same method. Most of those were relaxed by a learned potential and then loosely by DFT, which in a few left the potential's cell as it was.", "Without spin–orbit coupling, which lowers free atoms of Tl, Pb, Bi and Po, the cohesive energy is too high.", "A label such as Tl1 counts that element's sites, in the structure's order.", "Our list of phases has no other structure of this formula, so none was compared.", "Without spin–orbit coupling, a narrow gap in r²SCAN+rVV10 of a compound of Sb, Te, Hg or Tl can be too wide as well as too narrow."], "caution": "Some of these results are doubtful; see the notes after them.", "structure": {"cell": {"a": 8.767, "b": 4.162, "c": 8.914, "beta": 111.43}, "sites": [["Tl", "2e", 0.1083, 0.25, 0.3282], ["Tl", "2e", 0.2389, 0.25, 0.8519], ["Sn", "2e", 0.4934, 0.25, 0.3582], ["Se", "2e", 0.5874, 0.25, 0.8554], ["S", "2e", 0.796, 0.25, 0.426]], "relaxed_in": "r²SCAN+rVV10", "before_relaxation": {"source": "a calculated one from the Alexandria database", "space_group": "P2_1/m", "cell": {"a": 9.021, "b": 4.216, "c": 9.348, "beta": 111.88}, "sites": [["Tl", "2e", 0.1074, 0.25, 0.3475], ["Tl", "2e", 0.2569, 0.25, 0.8541], ["Sn", "2e", 0.489, 0.25, 0.3562], ["Se", "2e", 0.5973, 0.25, 0.851], ["S", "2e", 0.7867, 0.25, 0.4165]]}}, "values": {"formation_energy_eV_per_atom": -0.45, "energy_above_hull_meV_per_atom": 14, "cohesive_energy_eV_per_atom": 3.24, "band_gap_eV": 0.58, "gap_is_direct": true, "least_direct_gap_eV": 0.58, "density_g_per_cm3": 7.0, "volume_Å3_per_atom": 30.27, "magnetic_order": "none", "formation_energy_with_spin_orbit_eV_per_atom": -0.4, "band_gap_with_spin_orbit_eV": 0.49, "least_direct_gap_with_spin_orbit_eV": 0.5, "dimensions_of_bonding": 3, "is_polar": false, "nearest_neighbours_Å": {"Sn–S": 2.5, "Sn–Se": 2.73, "Tl–S": 2.91, "Tl–Se": 3.04}, "neighbours": {"Tl1": "3 S (2 at 2.91 and 1 at 3.16 Å), 1 Sn at 3.29 Å and 2 Tl at 3.55 Å", "Tl2": "3 Se (1 at 3.04 and 2 at 3.25 Å), 2 S at 3.16 Å and 2 Tl at 3.55 Å", "Sn": "1 S at 2.50 Å, 2 Se at 2.73 Å, 2 Sn at 3.24 Å and 1 Tl at 3.29 Å", "Se": "2 Sn at 2.73 Å (99° apart) and 3 Tl (1 at 3.04 and 2 at 3.25 Å)", "S": "1 Sn at 2.50 Å and 5 Tl (2 at 2.91 and 3 at 3.16 Å)"}, "lowest_mixture_of_other_formulas": [{"formula": "Tl4SnSe3", "space_group": "P2_1", "share_of_atoms": 0.533, "formation_energy_eV_per_atom": -0.445, "structure_is_from": "the Materials Project"}, {"formula": "Tl2Sn2S3", "space_group": "C2/c", "share_of_atoms": 0.467, "formation_energy_eV_per_atom": -0.486, "structure_is_from": "the Materials Project"}], "energy_above_that_mixture_meV_per_atom": 14}, "notes_on_the_results": {"notes": ["With a gap as narrow as this crystal's, r²SCAN+rVV10 can put the wrong valley lowest, as it does in Ge.", "Through its 3 S, Tl1 shares edges with 3 Tl, and corners with 6 Tl (Tl–S–Tl 68 to 168°) and 3 Sn. Through its 3 Se and 2 S, Tl2 shares edges with 5 Tl and 3 Sn, and corners with 4 Tl (Tl–S–Tl 68 to 168°) and 2 Sn. Through its 2 Se and 1 S, Sn shares edges with 3 Tl, and corners with 5 Tl and 2 Sn (Sn–Se–Sn 99°).", "The formation energy is relative to hcp Tl, grey Sn, trigonal Se and orthorhombic S₈.", "No moments survive from a start with parallel spins.", "The band gap is direct, at Γ.", "Spin–orbit coupling changes the gap by at most a third, and on average narrows the direct gaps by under a third of the least one, so the bands are taken not to be inverted by it."], "on_the_method": {"known_error": "On compounds with a large volume per atom in our tests, it missed measured formation enthalpies by 0.06 eV per atom and volumes by 1.7% on average. Its competing phases and elements may have used any of our builds. Put on one zero, their energies agreed within 0.13 meV per atom in nine of ten, but about one magnetic run in fifty ended in another state."}}, "run_times": {"relaxation_and_ground_state": ["The learned potential PET-MAD, first guess at the structure, which DFT may not use (10 atoms): 19 s on 4 vCPUs (AMD EPYC).", "Our DFT code, r²SCAN+rVV10 single point, 2 runs (10 atoms): 15 s (40 k-points) and 30 s (32 k-points, spin-polarised) on 4 vCPUs (Intel Xeon).", "Our DFT code, r²SCAN+rVV10 relaxation, 2 runs (10 atoms): 8 s (144 k-points, 2 steps) and 17 s (72 k-points, 11 steps) on 16 vCPUs (AMD EPYC).", "Our DFT code, r²SCAN+rVV10 single point with band energies, 2 runs (10 atoms, 80 k-points): 7 s (bands at 32 k-points) and 11 s (bands at 144 k-points) on 16 vCPUs (AMD EPYC).", "Our DFT code, r²SCAN+rVV10 single point with band energies (10 atoms, 80 k-points, bands at 17 k-points): 36 s on 4 vCPUs (Intel Xeon).", "Our DFT code, r²SCAN+rVV10+SOC single point with band energies, 2 runs (10 atoms, 40 k-points): 9 s (bands at 13 k-points) and 10 s (with a search for the band edges over many further k-points) on 16 vCPUs (AMD EPYC).", "Together these used 23 vCPU-minutes."]}}